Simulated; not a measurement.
{"property": "capture of carriers at a defect's level", "host": "monoclinic HfO₂", "formula": "HfO2", "space_group": "P2_1/c", "defect": "Pb on a site of Hf", "symbol": "Pb_Hf", "level": "(-1/-2)", "series": ["Capture at the levels of Pb_Hf in monoclinic HfO₂", "Capture at the (-1/-2) level of Pb_Hf in monoclinic HfO₂, alone and with a neighbouring defect", "Capture at the (-1/-2) level of defects on a site of Hf in monoclinic HfO₂", "Capture at the (-1/-2) level of Pb on a cation's site, in several hosts"], "method": "Every value is calculated by DFT, and not measured, in our plane-wave PAW DFT code. Each is under its method's name: the screened hybrid HSE06; DD-r²SCAN, which is r²SCAN with a share of 1/ε∞ = 0.22 of unscreened exact exchange; the middle-range hybrid HISS; or plain r²SCAN, whose gap is too narrow. The cell has 144 sites, on r²SCAN's lattice, with one mean-value k-point and smooth cutoffs centred on 510 eV (HSE06 and HISS) and 540 eV (DD-r²SCAN and r²SCAN). Each charge's start came from a search of many sites, shapes and spins in r²SCAN and HSE06. HSE06 relaxed those starts. To find two states that a downhill path joins, one charge's structure is then given the other charge and relaxed. Each method relaxed both states at those spins, and followed each along the line through the minima, with closed shells kept unpolarised. Lower electronic states were searched for at both minima's structures, and not at the other points. The points take a looser SCF tolerance than the default, which moved a test's energy by under 0.2 meV. Where the carrier leaves its orbital on the defect, the difference of the two curves is extended as a straight line. Levels have Kumagai and Oba's correction (Phys. Rev. B 89, 195205), and count from that method's own band edges. The ions beyond the cell are added, as a second vibration that a point charge displaces, to the relaxation energies, Huang–Rhys factors, light, barriers and cross-sections. Cross-sections follow Alkauskas, Yan and Van de Walle (Phys. Rev. B 90, 075202), on each method's anharmonic curves. All take HSE06's electron–phonon coupling with the bands within 26 meV of the edge, uncorrected for the cell's charge, and a point charge's Sommerfeld factor at HSE06's harmonic mean mass. That analysis is by our own code. There is no spin–orbit coupling, dispersion term, vibrational entropy or narrowing of the gap by vibrations.", "lab_check": {"result": "This kind missed most of the marks that were set before it was compared with measurements. Only its levels passed. The figures are HSE06's, mostly for Si, Ge and GaN, and no gate oxide or silicon nitride was checked.", "levels": "Passed in HSE06 and DD-r²SCAN, and missed in the other two. 55 of 57 were found, and missed by 0.13 eV on average (10% of the gap), and by up to 0.67. DD-r²SCAN's missed by 0.13, HISS's by 0.18 and r²SCAN's by 0.28. Differences within a host missed by 0.14 eV, which is 90% of their mean size, though those over 0.2 eV had the right sign in 93% of pairs. The only three in oxides (Ga₂O₃ and ZnO) were all about 0.4 eV too shallow (34 to 71% of their depth). HSE06's gaps of GaN and AlN are 8% too narrow, and the other hybrids' 5 to 16% too wide. Oxides' gaps may be further off.", "relaxation_energies": "Missed. 20 were too large by 0.17 eV on average (53% of the measured mean), as an offset and not a factor, and the other hybrids' were larger still. In GaN about 0.07 eV of that comes from how the measured ones are defined. Changes within a host were good to 28%, and those over 0.1 eV had the right sign in 96% of pairs. Ten phonon energies were 37% too low, largely as they leave out the ions beyond the cell.", "light": "Missed. All 16 energies were too low, by 0.45 eV on average (17%; DD-r²SCAN's missed by 12% and HISS's by 11%) and by up to 1.3 in ZnO, though changes over 0.2 eV within a host all had the right sign. Ten widths in GaN were within 11% on average, but their order was unreliable.", "cross_sections": "Missed badly. 30 of 44 got a value. The 16 that release under three times their relaxation energy were off by a median factor of 10, and by up to 10⁵. The other 14 were off by a median factor of about 6,000, and by up to 10¹⁰ or more, nearly all too low, as were all 7 at attractive centres.", "barriers": "Missed. The cross-sections' own had a value for only 11, which missed by 0.02 eV on average, or as much as their size. Of the 16 classical barriers on the curves, 8 were under 0.1 eV, and the rest were 0.12 to 2.3 eV. So a high barrier or a small cross-section here doesn't show that the real capture is slow."}, "known_error": "A random sample, of 69 levels of 25 defects, was repeated in HSE06 in a cell about twice as large, at one k-point. In gaps over 2 eV the levels moved by 0.3% of the gap on average, the relaxation energies by 1.5% of their mean and the barriers by 5% of theirs. In narrower gaps those were 1.3%, 7% and 27%, the last mostly in a few cases. Cross-sections typically moved under twofold, but at worst by over 10⁵ (in Ge). By the later, fuller set of those repeats, about one in nine distances between the minima, and one in seven Huang–Rhys factors, moved by 10% or more. Searching 26 crossings in all coordinates changed their barriers by about 20% of their mean, and lowered 5 by over 0.1 eV. In a small cell, VASP's HSE06 repeated 172 sums of the two relaxation energies to 0.3% of their mean in the wider gaps, and to 0.5% in the narrower. In one more it ended in another electronic state, and was 55% higher. A barrier that rests on an extended curve is rough. Searching 47 defects again, with three times the random moves, found a state that was over 0.1 eV lower at 5 of their 154 stable charges (3%), all in oxides.", "definitions": "Q is the mass-weighted distance along the straight line from the higher charge's minimum (x = 0) to the lower's (x = 1). A charge's relaxation energy is its energy at the other's structure above its own minimum. Its phonon energy is from the cell's curvature along Q about that minimum, and its Huang–Rhys factor counts the phonons in its relaxation. A barrier on the curves is the least classical energy at which the two states meet, with the carrier at its band's edge. Tunnelling or a crossing off the line can make a real activation energy far lower, and a repulsive centre's field adds to it. Marcus's is (released − λ)²/4λ, for the mean relaxation energy λ, where the two are within twofold. A capture is inverted if it releases more than the final charge's relaxation energy. Light's energies are vertical ones, between the level and that band's edge. They're given where they lie in the gap and both charges keep the carrier on the defect, and don't show that it glows. A width is at half height, for a Gaussian. It takes one vibration along the line for all those in the cell, and so is narrower than they would give wherever soft and stiff ones both take part. A cross-section is for direct capture by many phonons alone, into one final structure, and is the coefficient over √(3kT/m), with the density-of-states mass. It leaves out capture through excited or hydrogen-like states, other vibrations, Auger capture and light, so a real one can be far larger. The carrier is taken to be in its band, though many oxides trap holes by themselves. A host's atom between the sites, with an empty site beside it, has sometimes just swung aside by about 1 Å, with its bonds whole. A small v is a vacancy.", "notes_with_values_in_HSE06_unless_they_name_another_method": ["In this host HSE06 traps a hole with no defect, about 0.11 eV from its band's edge. So a defect binds one only by as much as its level is deeper than that.", "Some of these results are doubtful; see the notes after them."], "band_gap_eV": {"HSE06": 5.72, "DD-r²SCAN": 6.58, "HISS": 6.58, "r²SCAN": 4.59}, "level_above_valence_band_eV": {"HSE06": 3.08, "DD-r²SCAN": 3.53, "HISS": 3.68, "r²SCAN": 2.37}, "distance_between_the_minima_u½Å": {"HSE06": 1.73, "DD-r²SCAN": 1.76, "HISS": 1.78, "r²SCAN": 1.69}, "longest_move_of_an_atom_Å": {"HSE06": 0.14, "DD-r²SCAN": 0.15, "HISS": 0.15, "r²SCAN": 0.13}, "part_of_each_relaxation_energy_from_ions_beyond_the_cell_eV": 0.28, "states": [{"charge": -1, "net_spin_μB": 1, "structure_in_HSE06": "One Pb lies on a 7-fold site of Hf, with 7 O at 2.16 to 2.46 Å.", "relaxation_energy_eV": {"HSE06": 1.01, "DD-r²SCAN": 1.06, "HISS": 1.13, "r²SCAN": 0.91}, "phonon_energy_meV": {"HSE06": 47, "DD-r²SCAN": 48, "HISS": 49, "r²SCAN": 45}, "Huang_Rhys_factor": {"HSE06": 19.0, "DD-r²SCAN": 20.0, "HISS": 21.0, "r²SCAN": 17.0}}, {"charge": -2, "net_spin_μB": 0, "structure_in_HSE06": "One Pb lies on a 7-fold site of Hf, with 7 O at 2.24 to 2.55 Å.", "relaxation_energy_eV": {"HSE06": 1.06, "DD-r²SCAN": 1.11, "HISS": 1.18, "r²SCAN": 0.96}, "phonon_energy_meV": {"HSE06": 46, "DD-r²SCAN": 46, "HISS": 48, "r²SCAN": 44}, "Huang_Rhys_factor": {"HSE06": 20.0, "DD-r²SCAN": 21.0, "HISS": 22.0, "r²SCAN": 19.0}}], "electron_capture": {"reaction": "Pb_Hf(-1) + e⁻ → Pb_Hf(-2)", "centre": "repulsive", "energy_released_eV": {"HSE06": 2.64, "DD-r²SCAN": 3.05, "HISS": 2.89, "r²SCAN": 2.22}, "Marcus's_barrier_eV": {"HSE06": 0.62, "DD-r²SCAN": 0.89, "HISS": 0.65, "r²SCAN": 0.44}, "emitted_light_eV": {"HSE06": 1.57, "DD-r²SCAN": 1.94, "HISS": 1.71, "r²SCAN": 1.26}, "its_width_at_0_K_eV": {"HSE06": 0.58, "DD-r²SCAN": 0.59, "HISS": 0.62, "r²SCAN": 0.55}, "absorbed_light_that_frees_the_carrier_eV": {"HSE06": 3.65, "DD-r²SCAN": 4.11, "HISS": 4.03, "r²SCAN": 3.13}, "direct_multiphonon_cross_section_at_300_K_cm²": {"HSE06": 3.6e-22, "DD-r²SCAN": 2.8e-24, "HISS": 1.7e-22, "r²SCAN": 9.8e-21}, "its_range_among_the_hybrids_in_decades": 2.1, "in_HSE06": {"coupling_eV_per_u½Å": 0.028, "coupling_taken_at": "Pb_Hf(-2)", "Sommerfeld_factor_at_300_K": 0.009, "coefficient_at_300_K_cm³_per_s": 3.3e-15, "cross_section_cm²": {"150 K": 1.9e-23, "450 K": 3.9e-21}, "its_activation_energy_near_300_K_eV": 0.14}}, "hole_capture": {"reaction": "Pb_Hf(-2) + h⁺ → Pb_Hf(-1)", "centre": "attractive", "energy_released_eV": {"HSE06": 3.08, "DD-r²SCAN": 3.53, "HISS": 3.68, "r²SCAN": 2.37}, "Marcus's_barrier_eV": {"HSE06": 1.01, "DD-r²SCAN": 1.39, "HISS": 1.37, "r²SCAN": 0.55}, "emitted_light_eV": {"HSE06": 2.07, "DD-r²SCAN": 2.47, "HISS": 2.55, "r²SCAN": 1.46}, "its_width_at_0_K_eV": {"HSE06": 0.54, "DD-r²SCAN": 0.56, "HISS": 0.58, "r²SCAN": 0.51}, "absorbed_light_that_frees_the_carrier_eV": {"HSE06": 4.15, "DD-r²SCAN": 4.64, "HISS": 4.87, "r²SCAN": 3.33}, "doubts_on_the_cross_section": "In HSE06 the capture releases over three times its relaxation energy, where one vibration gives far too little, and other routes usually take over. The coupling along the line is very weak, as it is where symmetry forbids it, so other vibrations, or a band just past the edge, may carry the capture. An attractive centre often captures much faster through its hydrogen-like states.", "direct_multiphonon_cross_section_at_300_K_cm²": {"HSE06": "under 1e-24", "DD-r²SCAN": "under 1e-24", "HISS": "under 1e-24", "r²SCAN": 5.7e-21}, "in_HSE06": {"coupling_eV_per_u½Å": 0.0025, "coupling_taken_at": "Pb_Hf(-1)", "Sommerfeld_factor_at_300_K": 30.0}}, "agreement_between_methods": {"the_level_lies": {"in the gap's upper half": "HSE06, DD-r²SCAN, HISS and r²SCAN"}, "the_lower_barrier_on_the_curves_is": {"the electron's": "HSE06, DD-r²SCAN, HISS and r²SCAN"}, "the_electron's_capture_is": {"inverted": "HSE06, DD-r²SCAN, HISS and r²SCAN"}, "the_hole's_capture_is": {"inverted": "HSE06, DD-r²SCAN, HISS and r²SCAN"}, "range_of_λ_among_the_hybrids_as_percent_of_its_mean": 11}, "atoms_in_HSE06": {"orbital_that_takes_the_carrier": "By Löwdin's projections at x = 0.5 and one k-point, which can make like atoms differ, it has 41% on Pb1 (mostly s), 8% on O1 (mostly p), 8% on O4 (mostly p) and 7% on O2 (mostly p), and 2% on the half of the atoms that is furthest from the defect.", "bonds_and_near_distances_that_change_most_Å_from_-1_to_-2": ["O5–Pb1 2.395 → 2.536", "O4–Pb1 2.296 → 2.409", "O3–Pb1 2.284 → 2.396", "O6–Pb1 2.400 → 2.506", "O7–Pb1 2.463 → 2.551", "O2–Pb1 2.176 → 2.263"], "columns": "atom | place at x = 0, in Å from the defect's middle | move to x = 1, in Å | moments at x = 0 and 1, in μB | Bader charges likewise", "nearest_atoms": ["Pb1 | 0.00 0.00 0.00 | 0.01 0.03 -0.02 | 0.34 0.00 | 1.85 1.45", "O3 | 0.73 -0.72 2.04 | 0.01 -0.01 0.09 | 0.06 0.00 | -1.32 -1.34", "O4 | -0.80 1.53 -1.52 | -0.07 0.08 -0.09 | 0.10 0.00 | -1.35 -1.38", "O5 | -1.74 -1.24 1.08 | -0.07 -0.06 0.06 | 0.06 0.00 | -1.37 -1.39", "O6 | -1.25 1.61 1.26 | -0.09 0.07 0.04 | 0.05 0.00 | -1.37 -1.38", "O7 | -1.27 -1.18 -1.75 | -0.04 -0.04 -0.06 | 0.05 0.00 | -1.38 -1.39"]}, "curves_in_HSE06": {"columns": "x | Q in u½Å | the cell's energy in eV above its own minimum, of Pb_Hf(-1) | of Pb_Hf(-2). Brackets mark a point that the curve leaves out, as one charge's electrons are changing their state there or before it, and a dash one that wasn't obtained.", "points": ["-1.75 | -3.02 | 2.573 | (5.465)", "-1.29 | -2.22 | 1.401 | 4.013", "-0.85 | -1.48 | 0.608 | 2.693", "-0.43 | -0.74 | 0.148 | 1.596", "0.00 | 0.00 | 0.000 | 0.777", "0.25 | 0.43 | 0.048 | 0.433", "0.50 | 0.86 | 0.190 | 0.191", "0.75 | 1.30 | 0.419 | 0.047", "1.00 | 1.73 | 0.729 | 0.000", "1.43 | 2.47 | 1.435 | 0.134", "1.91 | 3.31 | 2.453 | 0.589", "2.42 | 4.19 | 3.726 | 1.385", "2.98 | 5.15 | (5.208) | 2.581"]}, "host_crystal": {"primitive_cell_Å": ["5.1136 0.0000 -0.0068", "0.0000 5.1816 0.0000", "-0.8647 0.0000 5.2237"], "supercell_matrix": [[-1, 2, -1], [1, 2, 1], [2, -1, -1]], "nearest_image_Å": 12.4, "means_over_directions_in_r²SCAN": {"optical_permittivity": 4.55, "static_permittivity": 17.6, "mean_longitudinal_optical_phonon_meV": 83}, "masses_of_one_band_and_valley_in_HSE06": {"electron": {"density_of_states": 1.6, "harmonic_mean": 1.3}, "hole": {"density_of_states": 3.1, "harmonic_mean": 2.7}}}, "notes_on_the_results": {"notes_with_values_in_HSE06_unless_they_name_another_method": ["Pb_Hf(-1) is never the lowest charge (a negative U), by at least 0.14 eV: 0 and -2 are equal at 3.22 eV from the valence band's edge."]}, "run_times": ["HSE06 relaxation and search for lower electronic states in our DFT code, 3 runs (144 atoms): 26 to 35 s each on one H200.", "HSE06 in our DFT code: both charges' relaxations, the points of both curves, and the searches for lower electronic states (144 atoms): 202 s on one H200.", "HSE06 relaxation of the perfect supercell, and band edges in the primitive cell, in our DFT code (144 atoms): 19 s on one H200.", "HSE06 electron–phonon couplings with the band edges in our DFT code (144 atoms): 141 s on one H200.", "DD-r²SCAN in our DFT code: both charges' relaxations, the points of both curves, and the searches for lower electronic states (144 atoms): 248 s on one H200.", "DD-r²SCAN relaxation of the perfect supercell, and band edges in the primitive cell, in our DFT code (144 atoms): 17 s on one H200.", "HISS in our DFT code: both charges' relaxations, the points of both curves, and the searches for lower electronic states (144 atoms): 297 s on one H100.", "HISS relaxation of the perfect supercell, and band edges in the primitive cell, in our DFT code (144 atoms): 49 s on one H200.", "r²SCAN in our DFT code: both charges' relaxations, the points of both curves, and the searches for lower electronic states (144 atoms): 897 s on 32 vCPUs (Intel Xeon).", "r²SCAN relaxation of the perfect supercell, and band edges in the primitive cell, in our DFT code (144 atoms): 20 s on 32 vCPUs (AMD EPYC)."]}